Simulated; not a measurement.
{"formula": "Ba2TaN3", "space_group": "Cmce", "property": "large polarons", "method": {"name": "r²SCAN, by Fröhlich's model and Feynman's solution of it, from the band masses, the Born charges and the vibrations at Γ", "program": "dft", "known_error": "In our tests on six simple semiconductors and halides, the electrons' coupling lay within 20% of the value that follows from measurements in five (listed by Devreese, arXiv:cond-mat/0004497) and was half of it in CuCl (whose measured phonon we took from memory), and holes, edges of d or f bands and compounds of Pb, Bi or Po weren't tested."}, "notes": ["Spin–orbit coupling is left out. Where an edge is made of the levels of Ta, other than s levels, it can change that carrier's mass severalfold, and the other values change with the mass.", "Masses are in electron masses, at the polar phonons' energy from each band edge, and α is the Fröhlich coupling. The model leaves out short-range forces, which can trap a carrier whatever its α.", "Here k is in the reciprocal vectors of the cell that is given.", "The remaining notes are on the crystal's structure and ground state.", "One of its competing phases is an azide, and r²SCAN makes azides too stable beside N₂. So an azide can seem stable though the real one would release energy by giving off N₂.", "The gap in r²SCAN is typically 20 to 30% too narrow, by our tests."], "caution": "Some of these results are doubtful; see the notes after them.", "structure": {"cell": {"a": 6.17, "b": 11.915, "c": 13.298}, "sites": [["Ba", "8f", 0, 0.0541, 0.1401], ["Ba", "8f", 0, 0.1346, 0.5777], ["Ta", "8f", 0, 0.2474, 0.3351], ["N", "8e", 0.25, 0.2846, 0.25], ["N", "8f", 0, 0.0909, 0.3701], ["N", "8f", 0, 0.1579, 0.9514]], "relaxed_in": "r²SCAN", "starting_structure": "a guess, made by putting other elements into another crystal's structure, and relaxing or resizing it with learned potentials"}, "values": {"electron_frohlich_coupling": null, "electron_polaron_binding_meV": null, "electron_polaron_mass_m_e": null, "hole_frohlich_coupling": null, "hole_polaron_binding_meV": null, "hole_polaron_mass_m_e": null, "mean_longitudinal_polar_phonon_meV": null}, "ground_state": {"method": "r²SCAN", "program": "dft", "energy_above_hull_meV_per_atom": 0, "magnetic_order": "none"}, "notes_on_the_results": {"notes": ["A vibration at Γ is imaginary, at 71i cm⁻¹, so the crystal would distort. That vibration's kinetic energy is 75% N and 16% Ta.", "ε∞ is 5.73. What follows is for the undistorted crystal, and leaves out any vibration that stays imaginary with the long wave's own field. By the others, 1/ε∞ − 1/ε₀, as a mean over directions, is 0.150. The longitudinal polar modes that screen most lie between 7 and 102 meV. One mean stands for them only roughly. Of all this, only ε∞ counts as a value.", "Electrons, at the zone-boundary point k = (0, 1, 0): the conductivity mass is 0.77, and α uses ⟨√m⟩² = 0.84. Summed over the polar modes, α is 3.36, and with a mean phonon of 28 meV the length √(ħ/2mω) is 12.7 Å. The polaron is bound by 98.4 meV, and its mass is 1.9. With the band's anisotropy, the coupling is taken to add to the polaron's mass as α = 3.83 would in a round band. By direction and band, the masses run from about 0.55 to 2.1 or more, so one mass stands for them only roughly. None of these numbers for the electrons counts as a value, since the crystal would distort.", "Holes, at Γ: the conductivity mass is 1.6, and α uses ⟨√m⟩² = 1.6. Summed over the polar modes, α is 4.63, and with a mean phonon of 28 meV the length √(ħ/2mω) is 9.2 Å. The polaron is bound by 139 meV, and its mass is 6.4. None of these numbers for the holes counts as a value, since the crystal would distort, and since in r²SCAN another valley at the zone-boundary point k = (0, 1, 0), or a flat stretch of the band, lies within 0.05 eV of their edge, and the model leaves that out."]}, "run_times": {"this_property": ["r²SCAN DFPT Γ-point phonons, permittivity and Born charges with their ground state (24 atoms, 30 k-points, further k-points of its own for the field's response): 2.6 min on 16 vCPUs (Intel Xeon).", "r²SCAN single point with band energies, 2 runs (24 atoms, 24 k-points, bands at 56 k-points): 26 to 30 s each on 16 vCPUs (Intel Xeon).", "r²SCAN single point with band energies, 2 runs (24 atoms, 24 k-points, bands at 4 k-points): 30 to 31 s each on 4 vCPUs (Intel Xeon).", "Together these used 60 vCPU-minutes."]}}